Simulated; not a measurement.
{"title": "Solution and diffusion of F in amorphous WN", "host": "amorphous WN", "guest": "F", "method": "Plane-wave PAW DFT in VASP 6.6.1, as means over periodic cells of 100 to 120 atoms that learned potentials quenched. The learned potential PET-MAD-S 1.6 mapped the guest's sites and hops. r²SCAN chose among them, and relaxed the lowest site and the highest saddle. PBEsol and RPBE are single points on those structures, scaled to their own volumes of the host, and may themselves prefer others. The searches, relaxations and vibrations used 400 eV, the k-point (¼, ¼, ¼), Gaussian smearing of 0.15 eV and, for most elements, cheaper PAW files. The final single points used 500 eV, a shifted 2×2×2 mesh and smearing of 0.1 eV, extrapolated to none, with the files N_GW_new, F_GW_new, W_sv. Atoms were moved without spin. r²SCAN's final run was repeated from starting moments for the glass alone, and for another structure if that or a rough test of its own gained over 0.01 eV. The lower counts, and the other methods have no spin. r²SCAN favours moments, so a few μB in a cell needn't mean that the real glass is magnetic. The potential's own forces on the glass alone were subtracted from it, and we added weak springs against the glass's rearrangements, which it puts too low. Sites and tops were ranked by DFT's single points, less the potential's estimate of their further relaxation, and it also chose the steps of DFT's relaxations. The highest saddle was converged on DFT's forces, has a negative curvature along its mode, and was relaxed to both sides. The energies of the other sites and tops are r²SCAN's single points at structures that the potential relaxed, and so are too high, and can lie over the converged saddle. The chain's neighbours and jumps are all the potential's, and its sample of places is spread evenly over the potential's ranking.", "lab_check": "This sort of case hasn't been checked against measurements. For H in metallic glasses, the same calculation mostly gave barriers that were too high, by 30 to 80%, and too low a D.", "known_errors": "Six cells with H, O or F were repeated in r²SCAN in four ways: on a 3×3×3 mesh, at 600 eV with more exact PAW files, relaxed on the final settings, and in a second program (our DFT code). The activation energy of diffusion moved by at most 0.08 eV or 6%, and the solution energy by at most 0.03 eV or 14% for H, and 0.11 eV or 3% for O and F. The search can err by more. A harder map, from another seed, changed neither energy in three cells with H. In six with O or F it left the solution energy alone, and changed the activation energy by −7 to +3%, or once by −13% through a fall of the glass's own. In three with Cl it moved the solution energy by −0.9 to +0.2 eV (up to 70%), and the activation energy by −8 to +39%. Relaxing four more sites in DFT gave a lower total energy in 2 of 12 cells with O or F, by 8 and 24% of the activation energy, perhaps through falls of the glass's own. No other guest had these tests. They came before a further search, with the guest in each host atom's place, which a cell names if it had it. Between the cells of one glass, the activation energy of diffusion has a standard deviation of about 15%. The solution energy's is 0.06 eV for H in alloys and 0.2 eV in nitrides and carbides (of a typical 0.4 eV), 0.2 to 0.3 eV for N, O and F (about 10%), 0.3 to 0.4 eV for B, C and Cl (35 to 50%), and 0.2, 0.45 and 0.7 eV for He, S and Ar (about 20%). Br's is 0.7 eV, as large as its typical value. A smaller difference between two hosts may be chance.", "the_host": {"cells": "3 periodic cells with no surface, chosen from four or five for a low energy and no strong Bragg peak, though so small a cell can be partly ordered or demixed. Learned potentials quenched them from the melt (NEP89, under 1 GPa, at about 200 and 500 K/ps; PET-MAD-S 1.6 at about 300 K/ps), with springs to keep hot anions from pairing. The learned PET-MAD-S 1.6 annealed each briefly and kept whichever of 360 or more local disturbances, swaps of unlike atoms among them, lowered it, and r²SCAN relaxed it to about zero stress, in our DFT code, which also gave its density and modulus. Such a glass can still settle further, and a deposited film can be more porous, less pure or crystalline.", "atoms_in_a_cell": {"N": 56, "W": 56}, "density_g_cm3": 14.01, "rough_bulk_modulus_GPa": 280.0}, "definitions": "The guest is one added, neutral atom in a cell of fixed size. No atom is taken out, so a slow reaction with the film could end lower. Its solution energy is that of the lowest site found, over the glass and one atom's share of F₂ gas, in the same method. The activation energy of permeation is that of the highest saddle on the lowest chain of hops found that repeats without end, in whichever direction is easiest, from the same zero, and can be negative. That of diffusion is the difference of the two. Both are for a dilute guest that has found the lowest site, with no pores, surfaces or other guests, and none of the three includes vibrations. A chain restores the glass once in each period, so any easier way that leaves it changed, as by trading places with its atoms, is missed. Sites at which the potential shows that the glass has had a fall of its own aren't used. Where DFT still finds that the glass's moves at the site or the saddle lower it without the guest, that energy counts from the lower glass. The guest's own damage can hide such a fall, and none is taken out of the total energies of the chain and the other places. Vibrations are the guest's own, harmonic, with the host held, and at the saddle the two highest count. All three can be real there, since the unstable mode also moves the host. A zero-point term is to be added to its energy. D can be off by several orders of magnitude, and by most when cold. It's the chain's mean squared jump times the quantum harmonic rate from the lowest site over the highest saddle, with no tunnelling, no other sites filled and no other saddles. Its mean over the cells is geometric. A partial volume comes from the rise in pressure and the host's rough bulk modulus, and so does the estimated change at a relaxed volume, which isn't included in any value. Neighbours are at most 15% farther than the nearest atom, or 28% once each distance is divided by the sum of the two covalent radii. atoms_near gives the x, y and z from the guest, in Å, of the atoms within 3.4 Å. Charges are Bader's.", "means_over_the_cells": {"solution_energy_eV": {"r²SCAN": -2.89, "PBEsol": -2.55, "RPBE": -2.11}, "activation_energy_of_permeation_eV": {"PBEsol": 0.2, "RPBE": 0.46}, "activation_energy_of_diffusion_eV": {"r²SCAN": 2.83, "PBEsol": 2.74, "RPBE": 2.57}, "zero-point_terms_eV": {"r²SCAN": {"solution_energy": 0.03, "activation_energy_of_permeation": 0.03, "activation_energy_of_diffusion": -0.01}}, "log10_of_D_in_m²_per_s": {"25 °C": {"r²SCAN": -54.6, "PBEsol": -53.2, "RPBE": -50.3, "spread": 4.3}, "100 °C": {"r²SCAN": -45.0, "PBEsol": -43.9, "RPBE": -41.6, "spread": 3.4}, "400 °C": {"r²SCAN": -28.0, "PBEsol": -27.4, "RPBE": -26.1, "spread": 1.9}}, "log10_of_the_ideal_gas's_pressure_in_bar_that_half_fills_the_lowest_site": {"25 °C": {"r²SCAN": -88.0, "PBEsol": -76.6, "RPBE": -61.7, "spread": 26.3}, "100 °C": {"r²SCAN": -68.5, "PBEsol": -59.4, "RPBE": -47.5, "spread": 21.0}, "400 °C": {"r²SCAN": -34.1, "PBEsol": -29.1, "RPBE": -22.5, "spread": 11.6}}}, "methods_agree_on_the_sign_of": {"solution_energy": true, "activation_energy_of_permeation": false}, "methods'_spread_as_a_%_of_the_activation_energy_of_diffusion": 9, "by_cell": {"cell 1": {"search": "On the potential, 220 starts, 100 shakes of the lower sites and 148 rough paths gave sites at 87 places over 1 Å apart, and 9 saddles. No saddles were found to join 2 of the paths that were refined, which count by their highest points. Of its 133 minima, 10 weren't used, as the glass there had made a move that, on the potential, also lowers it without the guest. In its further search for the lowest site, 1527 starts had the guest in a host atom's place, and that atom in a hole beside it.", "solution_energy_eV": {"r²SCAN": -2.85, "PBEsol": -2.6, "RPBE": -2.12}, "activation_energy_of_permeation_eV": {"RPBE": 0.31}, "activation_energy_of_diffusion_eV": {"r²SCAN": 2.63, "PBEsol": 2.78, "RPBE": 2.43}, "r²SCAN": {"lowest_site": {"neighbours_Å": "W 2.04, W 2.04, N 2.32, N 2.34", "charge_e": -0.72, "cell's_moment_μB": {"with_the_guest": 0.0, "glass_alone": 0.0}, "wavenumbers_per_cm": "278, 319, 586", "partial_volume_Å³": 5.0, "estimated_change_at_a_relaxed_volume_eV": -0.07, "host's_largest_move_Å": "N 0.27", "without_the_guest": "the glass relaxes back", "atoms_near": "W 1.52 1.05 -0.87; W -0.72 -1.78 0.68; N 1.66 1.14 1.16; N -2.27 -0.40 0.38; N 0.21 -2.06 -1.21; N -0.16 2.07 -1.44; N 1.28 -1.84 1.54; N 2.61 -0.75 -1.00; W 1.07 -0.04 2.75; N -1.92 0.15 -2.33; N -1.30 2.30 1.87; W -2.68 0.81 1.69; W 1.52 -1.40 -2.61; W -1.11 -1.58 -2.73"}, "highest_saddle": {"neighbours_Å": "W 1.94, N 2.13, W 2.35", "charge_e": -0.74, "cell's_moment_μB": {"with_the_guest": 0.0, "glass_alone": 0.0}, "wavenumbers_per_cm": "163, 233, 636", "partial_volume_Å³": 11.7, "host's_largest_move_Å": "N 1.46", "without_the_guest": "the glass relaxes to another state, at -0.09 eV on the searches' settings", "atoms_near": "W 1.66 0.10 -0.99; N -1.49 -1.40 0.60; W -2.13 -0.41 -0.90; N -1.45 1.40 -1.34; N 2.18 0.43 1.12; N -1.10 1.64 1.58; W 1.40 -1.46 1.52; N -0.02 -0.38 2.86; W 0.87 1.55 2.39; N 1.90 2.14 -0.97; N 1.18 -1.41 -2.43; W -2.05 -0.14 2.29; W 0.13 2.48 -1.95; W -2.05 2.69 0.10; N -3.26 0.52 0.75"}, "total_energies_over_the_lowest_site's_on_the_searches'_settings_eV": {"an_even_sample_of_the_places": [["2 W", 1.41], ["1 N, 4 W", 1.23], ["1 N, 5 W", 1.25], ["1 N, 3 W", 1.35], ["3 N, 3 W", 2.21], ["4 N, 4 W", 3.09], ["1 N, 4 W", 2.84], ["1 N, 6 W", 3.21], ["4 W", 3.93], ["2 N, 4 W", 3.91]], "one_period_of_the_chain": [{"from": "2 N, 3 W", "site_eV": 2.81, "jump_Å": 2.5, "through": "1 N, 2 W", "converged_saddle_eV": 2.52}, {"from": "2 W", "site_eV": 1.94, "jump_Å": 0.9, "through": "2 W", "top_eV": 2.03}, {"from": "2 W", "site_eV": 1.63, "jump_Å": 1.0, "through": "2 W", "rough_path's_top_eV": 1.71}, {"from": "1 N, 3 W", "site_eV": 0.72, "jump_Å": 3.1, "through": "2 W", "rough_path's_top_eV": 1.58}, {"from": "1 N, 2 W", "site_eV": 0.98, "jump_Å": 1.2, "saddle": "none on the potential"}, {"from": "2 N, 3 W", "site_eV": 1.43, "jump_Å": 2.2, "through": "2 N, 2 W", "converged_saddle_eV": 2.17}, {"from": "3 N, 2 W", "site_eV": 1.39, "jump_Å": 1.7, "through": "4 N, 4 W", "top_eV": 2.11}, {"from": "3 N, 3 W", "site_eV": 1.7, "jump_Å": 0.8, "through": "2 N, 3 W", "top_eV": 2.87}, {"from": "2 N, 3 W", "site_eV": 2.8, "jump_Å": 0.1, "saddle": "none on the potential"}]}}}, "cell 2": {"search": "On the potential, 220 starts, 100 shakes of the lower sites and 458 rough paths gave sites at 86 places over 1 Å apart, and 36 saddles. No saddles were found to join 15 of the paths that were refined, which count by their highest points. Of its 159 minima, 1 wasn't used, as the glass there had made a move that, on the potential, also lowers it without the guest. In its further search for the lowest site, 1506 starts had the guest in a host atom's place, and that atom in a hole beside it.", "solution_energy_eV": {"r²SCAN": -3.05, "PBEsol": -2.6, "RPBE": -2.16}, "activation_energy_of_permeation_eV": {"PBEsol": -0.03, "RPBE": 0.29}, "activation_energy_of_diffusion_eV": {"r²SCAN": 2.86, "PBEsol": 2.57, "RPBE": 2.45}, "r²SCAN": {"lowest_site": {"neighbours_Å": "W 2.22, W 2.25, W 2.26, N 2.48", "charge_e": -0.77, "cell's_moment_μB": {"with_the_guest": 0.0, "glass_alone": 0.0}, "wavenumbers_per_cm": "265, 314, 320", "partial_volume_Å³": 1.5, "estimated_change_at_a_relaxed_volume_eV": -0.02, "host's_largest_move_Å": "N 2.03", "without_the_guest": "the glass relaxes to another state, at +1.09 eV on the searches' settings", "atoms_near": "W -0.95 1.97 -0.39; W -0.77 -0.92 -1.91; W -0.78 -1.77 1.17; N -1.87 -1.58 -0.42; N 0.89 -0.30 -2.45; N 1.22 -1.87 1.50; N -1.94 0.73 -1.86; N -2.59 1.08 0.74; N 2.74 -0.99 -0.53; N -1.01 -0.63 2.76; W -1.42 1.53 2.38; N 0.46 -2.98 -1.09; W 1.16 -0.49 2.97; N 0.31 2.51 -2.02; N 2.62 1.79 0.76"}, "highest_saddle": {"neighbours_Å": "W 1.99, W 2.13, W 2.14, N 2.26, N 2.27", "charge_e": -0.75, "cell's_moment_μB": {"with_the_guest": 0.0, "glass_alone": 0.0}, "wavenumbers_per_cm": "136, 442, 601", "partial_volume_Å³": 12.0, "estimated_change_at_a_relaxed_volume_eV": -0.24, "host's_largest_move_Å": "N 1.57", "without_the_guest": "the glass relaxes back", "atoms_near": "W -0.94 -1.32 1.15; W 1.50 1.28 -0.81; W -1.68 0.78 -1.08; N -0.29 2.18 -0.50; N 2.14 -0.71 -0.30; N 0.03 0.87 -2.41; N 0.82 -1.19 2.21; N 0.30 -2.48 -1.46; W -1.71 -1.80 -1.74; W -2.19 1.57 1.65; W 2.11 -2.20 1.12"}, "total_energies_over_the_lowest_site's_on_the_searches'_settings_eV": {"an_even_sample_of_the_places": [["1 N, 4 W", 1.21], ["1 N, 2 W", 1.53], ["2 W", 2.29], ["2 N, 2 W", 2.22], ["1 N, 2 W", 2.4], ["1 N, 3 W", 2.52], ["3 N, 4 W", 3.0], ["3 N, 4 W", 3.19], ["2 N, 3 W", 3.7], ["1 N, 3 W", 4.81]], "one_period_of_the_chain": [{"from": "1 N, 2 W", "site_eV": 2.16, "jump_Å": 1.9, "through": "2 N, 3 W", "converged_saddle_eV": 2.79}, {"from": "2 N, 3 W", "site_eV": 3.09, "jump_Å": 0.8, "through": "2 N, 3 W", "top_eV": 3.06}, {"from": "2 N, 3 W", "site_eV": 2.15, "jump_Å": 1.8, "through": "3 N, 5 W", "top_eV": 2.63}, {"from": "4 N, 3 W", "site_eV": 2.2, "jump_Å": 0.8, "through": "4 N, 4 W", "top_eV": 2.04}, {"from": "5 N, 4 W", "site_eV": 1.9, "jump_Å": 0.9, "through": "3 N, 4 W", "top_eV": 2.35}, {"from": "3 N, 3 W", "site_eV": 1.74, "jump_Å": 1.8, "through": "2 N, 5 W", "top_eV": 2.65}, {"from": "1 N, 3 W", "site_eV": 2.63, "jump_Å": 0.5, "through": "1 N, 3 W", "top_eV": 2.85}, {"from": "3 W", "site_eV": 2.6, "jump_Å": 0.1, "through": "1 N, 3 W", "top_eV": 2.56}, {"from": "1 N, 3 W", "site_eV": 2.45, "jump_Å": 2.2, "through": "2 N, 2 W", "top_eV": 2.94}, {"from": "2 N, 2 W", "site_eV": 1.94, "jump_Å": 0.4, "through": "2 N, 2 W", "top_eV": 2.19}, {"from": "2 N, 2 W", "site_eV": 1.91, "jump_Å": 0.5, "through": "2 N, 2 W", "top_eV": 2.37}, {"from": "2 W", "site_eV": 0.72, "jump_Å": 0.1, "through": "2 W", "top_eV": 0.72}, {"from": "2 W", "site_eV": 0.58, "jump_Å": 0.1, "through": "1 N, 2 W", "top_eV": 0.76}, {"from": "1 N, 2 W", "site_eV": 0.73, "jump_Å": 2.4, "through": "2 N, 2 W", "top_eV": 2.65}, {"from": "3 N, 3 W", "site_eV": 2.15, "jump_Å": 2.5, "through": "1 N, 2 W", "top_eV": 2.65}, {"from": "3 N, 5 W", "site_eV": 1.27, "jump_Å": 0.5, "saddle": "none on the potential"}, {"from": "2 N, 4 W", "site_eV": 1.67, "jump_Å": 2.5, "through": "2 W", "top_eV": 2.71}, {"from": "3 N, 2 W", "site_eV": 2.62, "jump_Å": 1.3, "through": "3 N, 3 W", "top_eV": 2.86}, {"from": "1 N, 2 W", "site_eV": 2.39, "jump_Å": 0.0, "through": "1 N, 2 W", "top_eV": 2.39}]}}}, "cell 3": {"search": "On the potential, 220 starts, 100 shakes of the lower sites and 717 rough paths gave sites at 84 places over 1 Å apart, and 33 saddles. No saddles were found to join 21 of the paths that were refined, which count by their highest points. In its further search for the lowest site, 1472 starts had the guest in a host atom's place, and that atom in a hole beside it.", "solution_energy_eV": {"r²SCAN": -2.76, "PBEsol": -2.44, "RPBE": -2.04}, "activation_energy_of_permeation_eV": {"PBEsol": 0.43, "RPBE": 0.8}, "activation_energy_of_diffusion_eV": {"r²SCAN": 2.99, "PBEsol": 2.87, "RPBE": 2.84}, "r²SCAN": {"lowest_site": {"neighbours_Å": "W 2.15, W 2.15, W 2.26, N 2.39, N 2.41, N 2.41", "charge_e": -0.76, "cell's_moment_μB": {"with_the_guest": 0.0, "glass_alone": 0.0}, "wavenumbers_per_cm": "310, 343, 450", "partial_volume_Å³": 5.8, "estimated_change_at_a_relaxed_volume_eV": -0.08, "host's_largest_move_Å": "N 0.26", "without_the_guest": "the glass relaxes back", "atoms_near": "W -1.85 -1.06 -0.23; W 0.01 1.98 0.84; W 1.12 -1.46 1.31; N 0.42 0.67 2.25; N -0.56 -1.97 -1.27; N 2.32 -0.64 -0.14; N 1.40 2.03 -0.60; N -0.91 -1.90 1.45; N -2.54 0.28 1.36; W -2.20 1.78 -0.69; W 0.13 1.94 -2.22; N 0.97 0.08 -2.83; W 2.48 0.57 -1.74; W -1.35 -0.56 2.94"}, "highest_saddle": {"neighbours_Å": "W 2.05, N 2.26, N 2.30, W 2.40, W 2.45", "charge_e": -0.75, "cell's_moment_μB": {"with_the_guest": 0.0, "glass_alone": 0.0}, "wavenumbers_per_cm": "53i, 410, 476", "partial_volume_Å³": 5.6, "estimated_change_at_a_relaxed_volume_eV": -0.08, "host's_largest_move_Å": "N 1.33", "without_the_guest": "the glass relaxes back", "atoms_near": "W 1.06 1.69 0.45; N 0.39 -1.52 1.63; N -0.04 0.27 -2.29; N -0.68 2.23 -0.50; W 1.75 -1.63 0.07; N -0.04 -2.21 -0.98; W -1.50 -0.93 -1.70; N 2.26 0.16 1.03; W -0.34 0.07 2.71; W -1.30 -2.32 0.95; N -1.99 1.00 1.94; N -2.79 -1.49 -0.27; W -1.14 2.65 1.44; N 2.92 -0.61 -1.52; W -1.22 1.94 -2.50"}, "total_energies_over_the_lowest_site's_on_the_searches'_settings_eV": {"an_even_sample_of_the_places": [["2 W", 1.87], ["2 W", 2.31], ["1 N, 3 W", 1.07], ["3 W", 1.57], ["5 W", 2.15], ["2 N, 3 W", 2.36], ["1 N, 4 W", 2.49], ["2 N, 3 W", 2.76], ["1 N, 4 W", 3.52], ["4 W", 3.92]], "one_period_of_the_chain": [{"from": "3 W", "site_eV": 1.23, "jump_Å": 3.5, "through": "3 N, 3 W", "converged_saddle_eV": 2.98}, {"from": "3 N, 3 W", "site_eV": 1.97, "jump_Å": 1.5, "through": "1 N, 2 W", "top_eV": 2.28}, {"from": "2 N, 4 W", "site_eV": 1.79, "jump_Å": 2.5, "through": "3 N, 4 W", "top_eV": 3.01}, {"from": "3 N, 4 W", "site_eV": 1.31, "jump_Å": 3.1, "through": "3 N, 3 W", "rough_path's_top_eV": 1.84}, {"from": "2 N, 3 W", "site_eV": 0.83, "jump_Å": 0.3, "saddle": "none on the potential"}, {"from": "2 N, 2 W", "site_eV": 0.59, "jump_Å": 1.4, "through": "3 W", "top_eV": 2.28}, {"from": "3 W", "site_eV": 2.06, "jump_Å": 1.6, "through": "2 N, 2 W", "rough_path's_top_eV": 3.07}, {"from": "1 N, 3 W", "site_eV": 2.19, "jump_Å": 1.3, "through": "1 N, 4 W", "rough_path's_top_eV": 2.72}, {"from": "1 N, 3 W", "site_eV": 2.48, "jump_Å": 2.3, "through": "2 N, 3 W", "rough_path's_top_eV": 2.65}, {"from": "2 N, 2 W", "site_eV": 1.7, "jump_Å": 0.4, "through": "2 N, 2 W", "top_eV": 1.84}, {"from": "2 N, 3 W", "site_eV": 2.0, "jump_Å": 0.5, "through": "2 N, 3 W", "top_eV": 2.34}, {"from": "2 W", "site_eV": 2.31, "jump_Å": 2.0, "through": "2 N, 4 W", "rough_path's_top_eV": 2.44}, {"from": "2 W", "site_eV": 1.36, "jump_Å": 0.6, "through": "1 N, 3 W", "top_eV": 2.04}, {"from": "2 N, 3 W", "site_eV": 1.65, "jump_Å": 0.9, "through": "1 N, 2 W", "top_eV": 2.16}, {"from": "1 N, 2 W", "site_eV": 1.84, "jump_Å": 1.5, "through": "3 N, 3 W", "top_eV": 1.96}, {"from": "2 N, 4 W", "site_eV": 0.79, "jump_Å": 0.1, "through": "2 N, 4 W", "top_eV": 1.35}, {"from": "1 N, 4 W", "site_eV": 1.7, "jump_Å": 2.5, "through": "1 N, 4 W", "rough_path's_top_eV": 2.96}, {"from": "2 W", "site_eV": 1.54, "jump_Å": 1.2, "through": "2 W", "top_eV": 2.66}, {"from": "2 W", "site_eV": 0.76, "jump_Å": 0.6, "through": "2 W", "top_eV": 1.05}, {"from": "1 N, 3 W", "site_eV": 1.14, "jump_Å": 1.4, "through": "4 N, 4 W", "top_eV": 2.05}, {"from": "4 N, 4 W", "site_eV": 1.92, "jump_Å": 0.1, "through": "3 N, 4 W", "top_eV": 2.03}, {"from": "3 N, 4 W", "site_eV": 2.04, "jump_Å": 0.9, "through": "2 N, 4 W", "top_eV": 2.45}, {"from": "1 N, 3 W", "site_eV": 2.36, "jump_Å": 1.8, "through": "2 W", "top_eV": 2.31}, {"from": "3 N, 4 W", "site_eV": 1.31, "jump_Å": 0.5, "saddle": "none on the potential"}, {"from": "1 N, 2 W", "site_eV": 0.92, "jump_Å": 1.0, "saddle": "none on the potential"}]}}}}, "doubts": ["Some of these results are doubtful; see the notes after them."], "notes_on_the_results": {"doubts": ["In cell 2, the guest at another site set off a fall of the glass's own, of 0.36 eV in r²SCAN on the searches' settings, so this cell isn't fully settled. Counted from that lower glass, the site was less deep. That glass's own saddles weren't calculated, so the activation energies are unsure by about as much as the fall.", "In cell 2, at the lowest site one of the host's N atoms has moved 2.0 Å, to another place. The search can miss lower sites of that sort, and the way to this one wasn't calculated."]}, "run_times": ["r²SCAN relaxation of the glass alone, in VASP, 3 runs (112 atoms): 416 to 536 s each on 16 vCPUs (AMD EPYC, Intel Xeon).", "a map of the guest's sites and hops on the learned potential PET-MAD-S 1.6, 3 runs (113 atoms): 2,944 to 8,367 s each on 32 vCPUs (AMD EPYC, Intel Xeon).", "r²SCAN single points, relaxations and vibrations at the guest's sites, in VASP, 7 runs (113 atoms): 416 to 4,226 s each on 32 vCPUs (AMD EPYC).", "final r²SCAN single point without spin, in VASP, 13 runs (112 to 113 atoms): 532 to 1,559 s each on 32 vCPUs (AMD EPYC, Intel Xeon).", "final r²SCAN single point with spin, in VASP, 3 runs (112 atoms): 1,333 to 1,586 s each on 32 vCPUs (AMD EPYC, Intel Xeon).", "r²SCAN single points with and without spin, in VASP, 10 runs (112 to 113 atoms): 397 to 1,376 s each on 16 vCPUs (AMD EPYC, Intel Xeon).", "final PBEsol single point without spin, in VASP, 13 runs (112 to 113 atoms): 326 to 589 s each on 32 vCPUs (AMD EPYC, Intel Xeon).", "final RPBE single point without spin, in VASP, 13 runs (112 to 113 atoms): 335 to 577 s each on 32 vCPUs (AMD EPYC, Intel Xeon).", "r²SCAN relaxation of the glass with its guest taken out, in VASP, 12 runs (112 atoms): 423 to 1,430 s each on 16 vCPUs (AMD EPYC, Intel Xeon).", "r²SCAN single points, saddles and vibrations along the guest's chains of hops, in VASP, 3 runs (113 atoms): 6,212 to 11,820 s each on 32 vCPUs (AMD EPYC, Intel Xeon).", "the guest in the host's atoms' places, on the learned potential PET-MAD-S 1.6, 3 runs (113 atoms): 2,467 to 2,712 s each on 32 vCPUs (Intel Xeon).", "r²SCAN single points of the guest's gas or crystal, in VASP (2 atoms): 250 s on 16 vCPUs (Intel Xeon).", "PBEsol single points of the guest's gas or crystal, in VASP (2 atoms): 228 s on 16 vCPUs (AMD EPYC).", "RPBE single points of the guest's gas or crystal, in VASP (2 atoms): 241 s on 16 vCPUs (AMD EPYC)."]}